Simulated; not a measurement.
{"material": "amorphous Sr₀.₇Hf₀.₃O₁.₃ on Si", "family": "amorphous insulators on silicon, germanium and other cubic channels", "design": {"channel": "Si", "host": "Sr", "guest": "Hf", "share": 0.3, "nitrogen": 0}, "what": "one periodic stack of amorphous Sr₀.₇Hf₀.₃O₁.₃ and Si(001), with two interfaces", "formula": "Hf14Sr33O77Si88", "method": "A stack is periodic, with two abrupt interfaces on Si(001), and has no native oxide, interlayer, hydrogen or fixed charge. The insulator has just enough extra anions to take the electrons of the faces' cut bonds. The insulator was melted and quenched between the faces by the learned potential PET-MAD, with every mass set to 25 u, under restraints that keep the channel whole, its back bonds free of anions, the anions apart and the film unpolarised. Then r²SCAN relaxed it for up to about eight steps at one k-point, with the channel's inner planes held, and lined up the two sides by the potentials at their atoms. The insulator's edges are medians over 6 cells of the glass alone, which PET-MAD quenched and r²SCAN relaxed. They are from PBE0 with 1/ε∞ of exact exchange, in one snapshot of PET-MAD's zero-point and 300 K vibrations. The channel's edges are HSE06's at r²SCAN's lattice, with the valence edge raised as spin–orbit coupling raises r²SCAN's. The code is our DFT code, but for the channel's lattice and spin–orbit shift and the glass's ε∞, which are VASP's.", "check_against_measurements": {"summary": "This method failed its check, against internal photoemission from one group on 12 channels and photoemission from seven groups on silicon. Between channels, a change in the insulator's conduction edge over the channel's valence edge was 0.68 eV off (root mean square), where 0.5 was allowed and predicting no change gives 0.70. A change of insulator was 0.69 eV off for electrons, against 0.64, and 0.87 for holes, against 0.92. Without silica, both were about twice as far off as predicting no change. Against internal photoemission, the conduction edges of insulators other than silica lay 0.5 eV too low on silicon, on average, and 0.5 eV too high on germanium. Barriers for holes were 0.7 eV too high on average, and Al₂O₃'s and HfO₂'s on silicon 0.9 to 2.3 eV too high. Nine of the alloy channels weren't compared, SiGe among them. The channel's gap, which the barrier for electrons subtracts, is unchecked, as are the density, the permittivity and the bonds.", "properties": {}}, "caveats": ["The potential feels no long-range field, and it sets where the ions near the interface end up, and so the interface's dipole. Melting eight pairs again in r²SCAN moved their mean barriers by up to 0.7 eV, and the standard errors leave that out.", "A stack has a gap if r²SCAN gives it over 0.3 eV at its one k-point. The others are averaged in, and the mean is unsound if they are the majority.", "By our own rule, a cell is partly crystallised if its cations' strongest Bragg peak is over half a perfect crystal's. Glassy ones have 0.15 to 0.4 of it, and some lie between.", "The hybrid's gaps of these glasses can miss those of real films by about 2 eV either way. Silica's is 9.9 eV against a measured 8.9 (Afanas'ev and Stesmans, 2000)."], "this_stack": {"electron_barrier_ev": 1.525, "hole_barrier_ev": 2.682, "r2scan_gap_at_one_k_point_ev": 1.235}, "mean_of_all_stacks": {"electron_barrier_ev": 1.361, "hole_barrier_ev": 2.845, "percent_with_a_gap": 100.0}, "partly_crystallised": false, "strongest_bragg_peak_of_the_cations": 0.217, "mean_atom_of_the_channel_faces": {"bonds_to_insulator_anions": 2.0, "bonds_to_insulator_cations": 0.0, "bonds_along_the_face": 0.0, "share_with_under_four_bonds": 0.0}, "largest_force_left_ev_angstrom": 0.129, "quench_ps": 13.8, "structure_from_learned_potential": {"lattice_angstrom": [[10.88, 0.0, 0.0], [0.0, 10.88, 0.0], [0.0, 0.0, 33.984]], "sites_fractional": [["Si", 0.9754, 0.992, 0.3952], ["Si", 0.265, 0.2699, 0.4052], ["Si", 0.0123, 0.5224, 0.4031], ["Si", 0.2316, 0.7202, 0.401], ["Si", 0.5183, 0.0193, 0.4011], ["Si", 0.7333, 0.2218, 0.3979], ["Si", 0.4746, 0.479, 0.403], ["Si", 0.7795, 0.7711, 0.3977], ["Si", 0.1211, 0.3744, 0.3641], ["Si", 0.3736, 0.1288, 0.3628], ["Si", 0.1284, 0.874, 0.3619], ["Si", 0.3716, 0.6177, 0.3601], ["Si", 0.6223, 0.3743, 0.3631], ["Si", 0.8692, 0.1246, 0.3546], ["Si", 0.6222, 0.8724, 0.3608], ["Si", 0.8802, 0.6255, 0.3591], ["Si", 0.0019, 0.253, 0.3203], ["Si", 0.2516, 0.0014, 0.3217], ["Si", 0.0033, 0.7519, 0.3198], ["Si", 0.2455, 0.4945, 0.3206], ["Si", 0.4989, 0.2513, 0.3211], ["Si", 0.7441, 0.9949, 0.3184], ["Si", 0.4975, 0.7471, 0.321], ["Si", 0.7483, 0.499, 0.3217], ["Si", 0.125, 0.125, 0.2801], ["Si", 0.375, 0.375, 0.2801], ["Si", 0.125, 0.625, 0.2801], ["Si", 0.375, 0.875, 0.2801], ["Si", 0.625, 0.125, 0.2801], ["Si", 0.875, 0.375, 0.2801], ["Si", 0.625, 0.625, 0.2801], ["Si", 0.875, 0.875, 0.2801], ["Si", 0.0, 0.0, 0.2401], ["Si", 0.25, 0.25, 0.2401], ["Si", 0.0, 0.5, 0.2401], ["Si", 0.25, 0.75, 0.2401], ["Si", 0.5, 0.0, 0.2401], ["Si", 0.75, 0.25, 0.2401], ["Si", 0.5, 0.5, 0.2401], ["Si", 0.75, 0.75, 0.2401], ["Si", 0.125, 0.375, 0.2001], ["Si", 0.375, 0.125, 0.2001], ["Si", 0.125, 0.875, 0.2001], ["Si", 0.375, 0.625, 0.2001], ["Si", 0.625, 0.375, 0.2001], ["Si", 0.875, 0.125, 0.2001], ["Si", 0.625, 0.875, 0.2001], ["Si", 0.875, 0.625, 0.2001], ["Si", 0.0, 0.25, 0.1601], ["Si", 0.25, 0.0, 0.1601], ["Si", 0.0, 0.75, 0.1601], ["Si", 0.25, 0.5, 0.1601], ["Si", 0.5, 0.25, 0.1601], ["Si", 0.75, 0.0, 0.1601], ["Si", 0.5, 0.75, 0.1601], ["Si", 0.75, 0.5, 0.1601], ["Si", 0.125, 0.125, 0.1201], ["Si", 0.375, 0.375, 0.1201], ["Si", 0.125, 0.625, 0.1201], ["Si", 0.375, 0.875, 0.1201], ["Si", 0.625, 0.125, 0.1201], ["Si", 0.875, 0.375, 0.1201], ["Si", 0.625, 0.625, 0.1201], ["Si", 0.875, 0.875, 0.1201], ["Si", 0.0028, 0.0008, 0.0811], ["Si", 0.2515, 0.2486, 0.0778], ["Si", 0.0021, 0.5022, 0.0789], ["Si", 0.2493, 0.7484, 0.0802], ["Si", 0.4997, 0.0027, 0.0774], ["Si", 0.7518, 0.2462, 0.0792], ["Si", 0.5066, 0.4959, 0.0794], ["Si", 0.7474, 0.7489, 0.0779], ["Si", 0.1338, 0.3835, 0.038], ["Si", 0.3739, 0.1247, 0.0344], ["Si", 0.1239, 0.8761, 0.041], ["Si", 0.3831, 0.6276, 0.0416], ["Si", 0.6264, 0.3654, 0.0373], ["Si", 0.8887, 0.1287, 0.04], ["Si", 0.6276, 0.8806, 0.0362], ["Si", 0.8759, 0.6233, 0.0374], ["Si", 0.9982, 0.2699, 0.9986], ["Si", 0.259, 0.9771, 0.9975], ["Si", 0.9829, 0.7758, 0.9996], ["Si", 0.2842, 0.491, 0.9994], ["Si", 0.4827, 0.2665, 0.9927], ["Si", 0.7828, 0.9918, 0.9993], ["Si", 0.4753, 0.769, 0.9984], ["Si", 0.7734, 0.4691, 0.9987], ["O", 0.2468, 0.2394, 0.777], ["O", 0.9527, 0.4807, 0.4443], ["Sr", 0.7822, 0.0421, 0.8387], ["O", 0.3565, 0.559, 0.7816], ["O", 0.0813, 0.5049, 0.6185], ["Sr", 0.6911, 0.42, 0.4801], ["Sr", 0.6137, 0.6145, 0.6735], ["O", 0.9286, 0.0383, 0.6822], ["O", 0.1959, 0.7761, 0.5896], ["O", 0.1173, 0.8716, 0.4987], ["Sr", 0.3775, 0.9195, 0.8364], ["O", 0.6527, 0.6702, 0.6007], ["O", 0.5063, 0.7149, 0.9552], ["O", 0.7057, 0.1429, 0.7788], ["Sr", 0.802, 0.024, 0.4738], ["Sr", 0.8454, 0.2269, 0.921], ["Hf", 0.8494, 0.1127, 0.7329], ["Hf", 0.145, 0.5983, 0.5737], ["O", 0.7393, 0.0523, 0.9588], ["O", 0.2219, 0.2292, 0.4492], ["O", 0.5482, 0.3435, 0.5285], ["O", 0.7225, 0.5164, 0.957], ["O", 0.1979, 0.0009, 0.9551], ["O", 0.2899, 0.1874, 0.8942], ["O", 0.6572, 0.0351, 0.6284], ["O", 0.6349, 0.112, 0.4116], ["Hf", 0.1427, 0.0598, 0.8995], ["O", 0.0524, 0.2239, 0.9567], ["Sr", 0.5326, 0.7539, 0.4554], ["O", 0.1853, 0.5428, 0.5176], ["Sr", 0.7177, 0.1881, 0.5689], ["O", 0.461, 0.1842, 0.7195], ["Sr", 0.2213, 0.9895, 0.4517], ["O", 0.9781, 0.6684, 0.5595], ["Sr", 0.5202, 0.505, 0.9257], ["O", 0.8499, 0.5433, 0.8201], ["Sr", 0.753, 0.3793, 0.7787], ["O", 0.8711, 0.8721, 0.9867], ["O", 0.7434, 0.3449, 0.6178], ["Sr", 0.4203, 0.7679, 0.6013], ["O", 0.6802, 0.2072, 0.8743], ["Sr", 0.9996, 0.8935, 0.5575], ["O", 0.795, 0.2596, 0.4388], ["Sr", 0.0187, 0.8516, 0.8349], ["Hf", 0.6849, 0.737, 0.5459], ["Hf", 0.491, 0.5099, 0.8243], ["O", 0.442, 0.7438, 0.6737], ["Sr", 0.6197, 0.2509, 0.6696], ["O", 0.912, 0.8612, 0.6218], ["O", 0.4394, 0.3599, 0.8642], ["O", 0.362, 0.8671, 0.9876], ["Sr", 0.4874, 0.9738, 0.6849], ["O", 0.1179, 0.6282, 0.4143], ["O", 0.5134, 0.7725, 0.5284], ["Sr", 0.884, 0.6368, 0.6268], ["Sr", 0.3155, 0.7904, 0.7356], ["O", 0.0102, 0.0639, 0.4352], ["O", 0.4849, 0.958, 0.7654], ["O", 0.787, 0.8288, 0.8088], ["O", 0.7355, 0.5971, 0.5164], ["Hf", 0.0718, 0.539, 0.7242], ["O", 0.5256, 0.9929, 0.888], ["O", 0.9445, 0.0429, 0.7844], ["O", 0.6166, 0.5578, 0.8652], ["O", 0.8665, 0.1724, 0.5187], ["Sr", 0.1055, 0.8654, 0.6598], ["Sr", 0.3861, 0.3991, 0.7353], ["Hf", 0.5143, 0.1745, 0.8895], ["Sr", 0.2878, 0.5406, 0.6544], ["O", 0.5247, 0.2394, 0.9475], ["O", 0.4452, 0.1357, 0.8277], ["O", 0.882, 0.3656, 0.986], ["O", 0.7876, 0.273, 0.7133], ["O", 0.1885, 0.4053, 0.8436], ["O", 0.3701, 0.3752, 0.4157], ["Sr", 0.9968, 0.2688, 0.4696], ["Sr", 0.1797, 0.3736, 0.9193], ["O", 0.3686, 0.6233, 0.8574], ["O", 0.9691, 0.4115, 0.8937], ["O", 0.464, 0.9686, 0.4418], ["O", 0.528, 0.3526, 0.787], ["O", 0.3033, 0.7656, 0.4398], ["Sr", 0.6726, 0.8262, 0.752], ["Sr", 0.6557, 0.8664, 0.9274], ["O", 0.0219, 0.2075, 0.7333], ["O", 0.5126, 0.5274, 0.4466], ["O", 0.2174, 0.7895, 0.8003], ["O", 0.7919, 0.7524, 0.886], ["Hf", 0.0045, 0.4622, 0.8395], ["O", 0.7964, 0.8651, 0.5244], ["Sr", 0.2235, 0.172, 0.7078], ["O", 0.9447, 0.3052, 0.8113], ["Hf", 0.788, 0.9401, 0.6581], ["O", 0.1769, 0.41, 0.7011], ["O", 0.7489, 0.7798, 0.6828], ["O", 0.3832, 0.3814, 0.9852], ["Hf", 0.2987, 0.2566, 0.8359], ["O", 0.2523, 0.5461, 0.9565], ["O", 0.9147, 0.5243, 0.697], ["Hf", 0.06, 0.1849, 0.7909], ["Sr", 0.9369, 0.3348, 0.6627], ["Sr", 0.2804, 0.7444, 0.5108], ["O", 0.3434, 0.5677, 0.5853], ["O", 0.2676, 0.9701, 0.6894], ["Hf", 0.2252, 0.6208, 0.82], ["O", 0.7417, 0.717, 0.4396], ["O", 0.046, 0.7268, 0.9601], ["O", 0.6094, 0.6263, 0.791], ["O", 0.086, 0.5385, 0.7828], ["Hf", 0.736, 0.6713, 0.8361], ["Sr", 0.3564, 0.4046, 0.4962], ["Sr", 0.2457, 0.753, 0.9293], ["O", 0.0762, 0.6341, 0.8587], ["Hf", 0.5253, 0.141, 0.7732], ["O", 0.874, 0.8865, 0.4096], ["Sr", 0.9042, 0.6051, 0.9228], ["Sr", 0.5558, 0.4608, 0.5883], ["O", 0.1521, 0.6822, 0.7002], ["Sr", 0.9409, 0.6709, 0.4888], ["O", 0.7053, 0.0113, 0.7107], ["O", 0.4845, 0.4349, 0.6663], ["O", 0.1964, 0.9024, 0.8794], ["O", 0.9668, 0.0552, 0.885], ["O", 0.1628, 0.1177, 0.8371]]}, "structure_after_r2scan": {"lattice_angstrom": [[10.88, 0.0, 0.0], [0.0, 10.88, 0.0], [0.0, 0.0, 33.984]], "sites_fractional": [["Si", 0.972, 0.9886, 0.3972], ["Si", 0.2647, 0.2689, 0.4042], ["Si", 0.0114, 0.5239, 0.4039], ["Si", 0.2282, 0.7214, 0.3999], ["Si", 0.5169, 0.024, 0.4014], ["Si", 0.7322, 0.2245, 0.3993], ["Si", 0.4707, 0.4817, 0.4016], ["Si", 0.7783, 0.7671, 0.3993], ["Si", 0.1186, 0.3742, 0.3647], ["Si", 0.3732, 0.1292, 0.3621], ["Si", 0.1247, 0.8752, 0.3621], ["Si", 0.3682, 0.6192, 0.3591], ["Si", 0.6227, 0.3768, 0.3635], ["Si", 0.8676, 0.1236, 0.3564], ["Si", 0.6222, 0.8733, 0.3622], ["Si", 0.8798, 0.6263, 0.3595], ["Si", 0.0003, 0.2511, 0.3207], ["Si", 0.2506, 0.0006, 0.3215], ["Si", 0.0023, 0.7516, 0.3197], ["Si", 0.2437, 0.4931, 0.3203], ["Si", 0.4998, 0.2524, 0.321], ["Si", 0.7441, 0.9948, 0.319], ["Si", 0.4981, 0.7481, 0.3211], ["Si", 0.749, 0.4996, 0.3215], ["Si", 0.125, 0.125, 0.2801], ["Si", 0.375, 0.375, 0.2801], ["Si", 0.125, 0.625, 0.2801], ["Si", 0.375, 0.875, 0.2801], ["Si", 0.625, 0.125, 0.2801], ["Si", 0.875, 0.375, 0.2801], ["Si", 0.625, 0.625, 0.2801], ["Si", 0.875, 0.875, 0.2801], ["Si", 0.0, 0.0, 0.2401], ["Si", 0.25, 0.25, 0.2401], ["Si", 0.0, 0.5, 0.2401], ["Si", 0.25, 0.75, 0.2401], ["Si", 0.5, 0.0, 0.2401], ["Si", 0.75, 0.25, 0.2401], ["Si", 0.5, 0.5, 0.2401], ["Si", 0.75, 0.75, 0.2401], ["Si", 0.125, 0.375, 0.2001], ["Si", 0.375, 0.125, 0.2001], ["Si", 0.125, 0.875, 0.2001], ["Si", 0.375, 0.625, 0.2001], ["Si", 0.625, 0.375, 0.2001], ["Si", 0.875, 0.125, 0.2001], ["Si", 0.625, 0.875, 0.2001], ["Si", 0.875, 0.625, 0.2001], ["Si", 0.0, 0.25, 0.1601], ["Si", 0.25, 0.0, 0.1601], ["Si", 0.0, 0.75, 0.1601], ["Si", 0.25, 0.5, 0.1601], ["Si", 0.5, 0.25, 0.1601], ["Si", 0.75, 0.0, 0.1601], ["Si", 0.5, 0.75, 0.1601], ["Si", 0.75, 0.5, 0.1601], ["Si", 0.125, 0.125, 0.1201], ["Si", 0.375, 0.375, 0.1201], ["Si", 0.125, 0.625, 0.1201], ["Si", 0.375, 0.875, 0.1201], ["Si", 0.625, 0.125, 0.1201], ["Si", 0.875, 0.375, 0.1201], ["Si", 0.625, 0.625, 0.1201], ["Si", 0.875, 0.875, 0.1201], ["Si", 0.0027, 0.0005, 0.0814], ["Si", 0.251, 0.2496, 0.0782], ["Si", 0.0012, 0.5019, 0.0791], ["Si", 0.249, 0.7494, 0.081], ["Si", 0.4993, 0.0028, 0.0782], ["Si", 0.7531, 0.2457, 0.0796], ["Si", 0.5063, 0.4961, 0.0799], ["Si", 0.7472, 0.7488, 0.0784], ["Si", 0.1331, 0.3838, 0.0382], ["Si", 0.3731, 0.1249, 0.0355], ["Si", 0.1235, 0.8751, 0.0418], ["Si", 0.3831, 0.6301, 0.043], ["Si", 0.6268, 0.3655, 0.0385], ["Si", 0.8892, 0.1281, 0.0403], ["Si", 0.6274, 0.8815, 0.0375], ["Si", 0.8743, 0.6231, 0.0381], ["Si", 0.9982, 0.2686, 0.9988], ["Si", 0.2576, 0.9778, 0.9991], ["Si", 0.9826, 0.7745, 0.0009], ["Si", 0.284, 0.4952, 0.0012], ["Si", 0.481, 0.2691, 0.9954], ["Si", 0.782, 0.9906, 0.0006], ["Si", 0.4751, 0.7722, 0.0002], ["Si", 0.7725, 0.4685, 0.9998], ["O", 0.2364, 0.2476, 0.7784], ["O", 0.9501, 0.4848, 0.4455], ["Sr", 0.7728, 0.0637, 0.8373], ["O", 0.3431, 0.5741, 0.7845], ["O", 0.0827, 0.5132, 0.6192], ["Sr", 0.6973, 0.4467, 0.4734], ["Sr", 0.6098, 0.6321, 0.671], ["O", 0.9173, 0.057, 0.6806], ["O", 0.1896, 0.7834, 0.5936], ["O", 0.1188, 0.8605, 0.4981], ["Sr", 0.3614, 0.9316, 0.8383], ["O", 0.6456, 0.7002, 0.6], ["O", 0.5121, 0.7191, 0.9575], ["O", 0.6914, 0.1621, 0.7782], ["Sr", 0.8, 0.0329, 0.4745], ["Sr", 0.8305, 0.2345, 0.9232], ["Hf", 0.8378, 0.13, 0.7318], ["Hf", 0.1511, 0.6023, 0.5748], ["O", 0.7349, 0.0527, 0.9607], ["O", 0.224, 0.2278, 0.4487], ["O", 0.5589, 0.347, 0.5251], ["O", 0.7204, 0.5108, 0.9576], ["O", 0.1935, 0.0058, 0.9574], ["O", 0.2801, 0.2, 0.8962], ["O", 0.6474, 0.0532, 0.6281], ["O", 0.6328, 0.1161, 0.4134], ["Hf", 0.1287, 0.0753, 0.9031], ["O", 0.0486, 0.2253, 0.9558], ["Sr", 0.5282, 0.7623, 0.4509], ["O", 0.2004, 0.5312, 0.5209], ["Sr", 0.7195, 0.2105, 0.5671], ["O", 0.4514, 0.2017, 0.7205], ["Sr", 0.221, 0.9879, 0.4515], ["O", 0.9865, 0.6707, 0.5577], ["Sr", 0.5132, 0.5101, 0.9288], ["O", 0.8348, 0.556, 0.8236], ["Sr", 0.7369, 0.4006, 0.7779], ["O", 0.872, 0.8724, 0.9882], ["O", 0.735, 0.3727, 0.6175], ["Sr", 0.4144, 0.7895, 0.6018], ["O", 0.6651, 0.2135, 0.8768], ["Sr", 0.0025, 0.8991, 0.5567], ["O", 0.7938, 0.2625, 0.4406], ["Sr", 0.9992, 0.8616, 0.8418], ["Hf", 0.677, 0.7513, 0.544], ["Hf", 0.4741, 0.526, 0.8271], ["O", 0.4356, 0.7635, 0.6753], ["Sr", 0.609, 0.2741, 0.6688], ["O", 0.9036, 0.8732, 0.621], ["O", 0.4249, 0.3763, 0.8668], ["O", 0.3605, 0.8681, 0.9885], ["Sr", 0.4798, 0.9929, 0.6856], ["O", 0.1171, 0.6293, 0.416], ["O", 0.5082, 0.7844, 0.525], ["Sr", 0.8823, 0.6463, 0.6223], ["Sr", 0.3027, 0.816, 0.7373], ["O", 0.0085, 0.0616, 0.437], ["O", 0.473, 0.9746, 0.766], ["O", 0.7622, 0.8473, 0.8112], ["O", 0.7172, 0.5932, 0.524], ["Hf", 0.0621, 0.5578, 0.7247], ["O", 0.5037, 0.0012, 0.891], ["O", 0.9312, 0.059, 0.7836], ["O", 0.5951, 0.5861, 0.8683], ["O", 0.8795, 0.1662, 0.5216], ["Sr", 0.0957, 0.8802, 0.6602], ["Sr", 0.3785, 0.4181, 0.7372], ["Hf", 0.4977, 0.1818, 0.8914], ["Sr", 0.2881, 0.5649, 0.6572], ["O", 0.5189, 0.2427, 0.9498], ["O", 0.4322, 0.1481, 0.8298], ["O", 0.8817, 0.365, 0.9879], ["O", 0.7767, 0.2915, 0.7131], ["O", 0.1767, 0.4204, 0.8439], ["O", 0.3702, 0.3744, 0.4146], ["Sr", 0.999, 0.2709, 0.4705], ["Sr", 0.1687, 0.3891, 0.9196], ["O", 0.3495, 0.6447, 0.8594], ["O", 0.9583, 0.4188, 0.8942], ["O", 0.4597, 0.9757, 0.4421], ["O", 0.5128, 0.3644, 0.7902], ["O", 0.3024, 0.7687, 0.4381], ["Sr", 0.6598, 0.8407, 0.7519], ["Sr", 0.6459, 0.8764, 0.9267], ["O", 0.012, 0.2237, 0.7329], ["O", 0.5055, 0.5333, 0.4454], ["O", 0.2, 0.8067, 0.8021], ["O", 0.7897, 0.7639, 0.8865], ["Hf", 0.9914, 0.4725, 0.8401], ["O", 0.8019, 0.8624, 0.521], ["Sr", 0.2153, 0.1922, 0.7081], ["O", 0.9307, 0.3188, 0.8105], ["Hf", 0.7789, 0.9548, 0.6569], ["O", 0.1706, 0.4308, 0.7031], ["O", 0.7407, 0.7983, 0.6836], ["O", 0.3846, 0.386, 0.9891], ["Hf", 0.2852, 0.2692, 0.8375], ["O", 0.2577, 0.5512, 0.9578], ["O", 0.9081, 0.5429, 0.6959], ["Hf", 0.0484, 0.1986, 0.7906], ["Sr", 0.9294, 0.3515, 0.6632], ["Sr", 0.2849, 0.7319, 0.5078], ["O", 0.3488, 0.5865, 0.5884], ["O", 0.2578, 0.9893, 0.6899], ["Hf", 0.2083, 0.6373, 0.8211], ["O", 0.7392, 0.704, 0.4404], ["O", 0.0443, 0.724, 0.9612], ["O", 0.5995, 0.6301, 0.792], ["O", 0.0692, 0.5555, 0.7837], ["Hf", 0.7206, 0.6858, 0.8376], ["Sr", 0.3624, 0.392, 0.4923], ["Sr", 0.2406, 0.7589, 0.9284], ["O", 0.0632, 0.6444, 0.8612], ["Hf", 0.5111, 0.1595, 0.7746], ["O", 0.8728, 0.8815, 0.4133], ["Sr", 0.8943, 0.6139, 0.9232], ["Sr", 0.5661, 0.4861, 0.5794], ["O", 0.1447, 0.7016, 0.7024], ["Sr", 0.9472, 0.6877, 0.4876], ["O", 0.6965, 0.0267, 0.7102], ["O", 0.4777, 0.4556, 0.6735], ["O", 0.1812, 0.9184, 0.882], ["O", 0.9528, 0.0634, 0.8878], ["O", 0.1424, 0.1406, 0.8404]]}, "definitions": "The barrier for holes is the channel's valence edge less the insulator's, and that for electrons is the insulator's conduction edge less the channel's. By our own rule, the glass's valence edge passes over one filled level for every 20 anions, which in oxides usually puts it 0.2 to 0.7 eV under the highest, and with nitrogen can put it further. Its conduction edge passes over up to as many empty levels that are spread over fewer than ten atoms.", "run_times": ["r²SCAN and HSE06 on the channel's crystal in our DFT code (8 atoms): 26 s on 16 vCPUs (Intel Xeon).", "melt, quench and vibrations of the glass with PET-MAD, 6 runs (99 atoms): 1,727 to 2,499 s each on 4 vCPUs (AMD EPYC).", "r²SCAN relaxation of the glass in our DFT code, 6 runs (99 atoms): 224 to 1,028 s each on 16 vCPUs (AMD EPYC, Intel Xeon).", "levels of the glass in our DFT code, once with HSE06 and twice with dielectric-dependent PBE0, 6 runs (99 atoms): 492 to 1,170 s each on 16 vCPUs (AMD EPYC, Intel Xeon).", "melt and quench of the insulator on the channel with PET-MAD, 10 runs (212 atoms): 420 to 1,665 s each on 16 vCPUs (AMD EPYC, Intel Xeon).", "r²SCAN relaxation of the stack in our DFT code, 10 runs (212 atoms): 144 to 443 s each on 16 vCPUs (AMD EPYC, Intel Xeon)."]}